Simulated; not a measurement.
{"property": "capture of carriers at a defect's level", "host": "monoclinic HfO₂", "formula": "HfO2", "space_group": "P2_1/c", "defect": "Lu on a site of Hf next to Mg on a site of Hf", "symbol": "Lu_Hf–Mg_Hf", "level": "(0/-1)", "series": ["Capture at the levels of Lu_Hf–Mg_Hf in monoclinic HfO₂", "Capture at the (0/-1) level of Lu_Hf in monoclinic HfO₂, alone and with a neighbouring defect", "Capture at the (0/-1) level of Mg_Hf in monoclinic HfO₂, alone and with a neighbouring defect"], "method": "Every value is calculated by DFT, and not measured, in our plane-wave PAW DFT code. Each is under its method's name: the screened hybrid HSE06; DD-r²SCAN, which is r²SCAN with a share of 1/ε∞ = 0.22 of unscreened exact exchange; the middle-range hybrid HISS; or plain r²SCAN, whose gap is too narrow. The cell has 144 sites, on r²SCAN's lattice, with one mean-value k-point and smooth cutoffs centred on 510 eV (HSE06 and HISS) and 540 eV (DD-r²SCAN and r²SCAN). Each charge's start came from a search of many sites, shapes and spins in r²SCAN and HSE06, on an earlier build. HSE06 relaxed those starts. To find two states that a downhill path joins, one charge's structure is then given the other charge and relaxed. Each method relaxed both states at those spins, and followed each along the line through the minima, with closed shells kept unpolarised. Lower electronic states were searched for at both minima's structures, and not at the other points. The points take a looser SCF tolerance than the default, which moved a test's energy by under 0.2 meV. Where the carrier leaves its orbital on the defect, the difference of the two curves is extended as a straight line. Levels have Kumagai and Oba's correction (Phys. Rev. B 89, 195205), and count from that method's own band edges. The ions beyond the cell are added, as a second vibration that a point charge displaces, to the relaxation energies, Huang–Rhys factors, light, barriers and cross-sections. Cross-sections follow Alkauskas, Yan and Van de Walle (Phys. Rev. B 90, 075202), on each method's anharmonic curves. All take HSE06's electron–phonon coupling with the bands within 26 meV of the edge, uncorrected for the cell's charge, and a point charge's Sommerfeld factor at HSE06's harmonic mean mass. That analysis is by our own code. There is no spin–orbit coupling, dispersion term, vibrational entropy or narrowing of the gap by vibrations.", "lab_check": {"result": "This kind missed most of the marks that were set before it was compared with measurements. Only its levels passed. The figures are HSE06's, mostly for Si, Ge and GaN, and no gate oxide or silicon nitride was checked.", "levels": "Passed in HSE06 and DD-r²SCAN, and missed in the other two. 55 of 57 were found, and missed by 0.13 eV on average (10% of the gap), and by up to 0.67. DD-r²SCAN's missed by 0.13, HISS's by 0.18 and r²SCAN's by 0.28. Differences within a host missed by 0.14 eV, which is 90% of their mean size, though those over 0.2 eV had the right sign in 93% of pairs. The only three in oxides (Ga₂O₃ and ZnO) were all about 0.4 eV too shallow (34 to 71% of their depth). HSE06's gaps of GaN and AlN are 8% too narrow, and the other hybrids' 5 to 16% too wide. Oxides' gaps may be further off.", "relaxation_energies": "Missed. 20 were too large by 0.17 eV on average (53% of the measured mean), as an offset and not a factor, and the other hybrids' were larger still. In GaN about 0.07 eV of that comes from how the measured ones are defined. Changes within a host were good to 28%, and those over 0.1 eV had the right sign in 96% of pairs. Ten phonon energies were 37% too low, largely as they leave out the ions beyond the cell.", "light": "Missed. All 16 energies were too low, by 0.45 eV on average (17%; DD-r²SCAN's missed by 12% and HISS's by 11%) and by up to 1.3 in ZnO, though changes over 0.2 eV within a host all had the right sign. Ten widths in GaN were within 11% on average, but their order was unreliable.", "cross_sections": "Missed badly. 30 of 44 got a value. The 16 that release under three times their relaxation energy were off by a median factor of 10, and by up to 10⁵. The other 14 were off by a median factor of about 6,000, and by up to 10¹⁰ or more, nearly all too low, as were all 7 at attractive centres.", "barriers": "Missed. The cross-sections' own had a value for only 11, which missed by 0.02 eV on average, or as much as their size. Of the 16 classical barriers on the curves, 8 were under 0.1 eV, and the rest were 0.12 to 2.3 eV. So a high barrier or a small cross-section here doesn't show that the real capture is slow."}, "known_error": "A random sample, of 69 levels of 25 defects, was repeated in HSE06 in a cell about twice as large, at one k-point. In gaps over 2 eV the levels moved by 0.3% of the gap on average, the relaxation energies by 1.5% of their mean and the barriers by 5% of theirs. In narrower gaps those were 1.3%, 7% and 27%, the last mostly in a few cases. Cross-sections typically moved under twofold, but at worst by over 10⁵ (in Ge). By the later, fuller set of those repeats, about one in nine distances between the minima, and one in seven Huang–Rhys factors, moved by 10% or more. Searching 26 crossings in all coordinates changed their barriers by about 20% of their mean, and lowered 5 by over 0.1 eV. In a small cell, VASP's HSE06 repeated 172 sums of the two relaxation energies to 0.3% of their mean in the wider gaps, and to 0.5% in the narrower. In one more it ended in another electronic state, and was 55% higher. A barrier that rests on an extended curve is rough. Searching 61 defects again, with three times the random moves, found a lower state at 7 of their 183 stable charges (4%).", "definitions": "Q is the mass-weighted distance along the straight line from the higher charge's minimum (x = 0) to the lower's (x = 1). A charge's relaxation energy is its energy at the other's structure above its own minimum. Its phonon energy is from the cell's curvature along Q about that minimum, and its Huang–Rhys factor counts the phonons in its relaxation. A barrier on the curves is the least classical energy at which the two states meet, with the carrier at its band's edge. Tunnelling or a crossing off the line can make a real activation energy far lower, and a repulsive centre's field adds to it. Marcus's is (released − λ)²/4λ, for the mean relaxation energy λ, where the two are within twofold. A capture is inverted if it releases more than the final charge's relaxation energy. Light's energies are vertical ones, between the level and that band's edge. They're given where they lie in the gap and both charges keep the carrier on the defect, and don't show that it glows. A width is at half height, for a Gaussian. It takes one vibration along the line for all those in the cell, and so is narrower than they would give wherever soft and stiff ones both take part. A cross-section is for direct capture by many phonons alone, into one final structure, and is the coefficient over √(3kT/m), with the density-of-states mass. It leaves out capture through excited or hydrogen-like states, other vibrations, Auger capture and light, so a real one can be far larger. The carrier is taken to be in its band, though many oxides trap holes by themselves. A host's atom between the sites, with an empty site beside it, has sometimes just swung aside by about 1 Å, with its bonds whole. A small v is a vacancy.", "notes_with_values_in_HSE06_unless_they_name_another_method": ["In this host HSE06 traps a hole with no defect, about 0.11 eV from its band's edge. So a defect binds one only by as much as its level is deeper than that.", "Some of these results are doubtful; see the notes after them."], "band_gap_eV": {"HSE06": 5.72, "DD-r²SCAN": 6.58, "HISS": 6.58, "r²SCAN": 4.59}, "level_above_valence_band_eV": {"HSE06": 1.05, "DD-r²SCAN": 1.43, "HISS": 1.52, "r²SCAN": 0.36}, "distance_between_the_minima_u½Å": {"HSE06": 3.98, "DD-r²SCAN": 3.96, "HISS": 3.58, "r²SCAN": 3.72}, "longest_move_of_an_atom_Å": {"HSE06": 0.37, "DD-r²SCAN": 0.35, "HISS": 0.24, "r²SCAN": 0.41}, "part_of_each_relaxation_energy_from_ions_beyond_the_cell_eV": 0.28, "states": [{"charge": 0, "net_spin_μB": 1, "structure_in_HSE06": "One O lies between the sites, with 1 O at 1.31 Å, 1 Mg at 2.24 Å, 1 Lu at 2.39 Å and 1 Hf at 2.84 Å. One Mg lies 0.34 Å from a 7-fold site of Hf, with 7 O at 1.97 to 2.47 Å. One Lu lies on a 7-fold site of Hf, with 7 O at 2.15 to 2.39 Å. A 3-fold site of O is empty, 1.11 Å from the O, 2.33 Å from the Mg and 2.16 Å from the Lu.", "relaxation_is_a_rough_one_from_an_extended_curve_in": "HSE06, DD-r²SCAN and r²SCAN", "relaxation_energy_eV": {"HSE06": 1.3, "DD-r²SCAN": 1.41, "HISS": 1.53, "r²SCAN": 0.82}, "phonon_energy_meV": {"HSE06": 26, "DD-r²SCAN": 27, "HISS": 32, "r²SCAN": 20}, "Huang_Rhys_factor": {"HSE06": 43.0, "DD-r²SCAN": 46.0, "HISS": 43.0, "r²SCAN": 30.0}}, {"charge": -1, "net_spin_μB": 0, "structure_in_HSE06": "One O lies between the sites, with 1 O at 1.45 Å, 1 Mg at 2.09 Å, 1 Lu at 2.38 Å and 1 Hf at 2.50 Å. One Mg lies on a 7-fold site of Hf, with 7 O at 2.05 to 2.34 Å. One Lu lies on a 7-fold site of Hf, with 7 O at 2.13 to 2.38 Å. A 3-fold site of O is empty, 1.28 Å from the O, 2.25 Å from the Mg and 2.04 Å from the Lu.", "relaxation_energy_eV": {"HSE06": 1.57, "DD-r²SCAN": 1.65, "HISS": 1.72, "r²SCAN": 1.17}, "phonon_energy_meV": {"HSE06": 26, "DD-r²SCAN": 27, "HISS": 30, "r²SCAN": 24}, "Huang_Rhys_factor": {"HSE06": 52.0, "DD-r²SCAN": 54.0, "HISS": 51.0, "r²SCAN": 39.0}}], "electron_capture": {"reaction": "Lu_Hf–Mg_Hf(0) + e⁻ → Lu_Hf–Mg_Hf(-1)", "centre": "neutral", "energy_released_eV": {"HSE06": 4.67, "DD-r²SCAN": 5.15, "HISS": 5.06, "r²SCAN": 4.23}, "barrier_rests_on_an_extended_curve_in": "r²SCAN", "barrier_on_the_curves_eV": {"r²SCAN": "over 2.5"}, "Marcus's_barrier_eV": {"HSE06": 1.83, "DD-r²SCAN": 2.14, "HISS": 1.81, "r²SCAN": "over 2.5"}, "emitted_light_eV": {"HSE06": 3.1, "DD-r²SCAN": 3.51, "HISS": 3.33, "r²SCAN": 3.06}, "its_width_at_0_K_eV": {"HSE06": 0.56, "DD-r²SCAN": 0.57, "HISS": 0.61, "r²SCAN": 0.49}, "direct_multiphonon_cross_section_at_300_K_cm²": {"HSE06": "under 1e-24", "DD-r²SCAN": "under 1e-24", "HISS": "under 1e-24", "r²SCAN": "under 1e-24"}, "in_HSE06": {"coupling_eV_per_u½Å": 0.0099, "coupling_taken_at": "Lu_Hf–Mg_Hf(0)", "Sommerfeld_factor_at_300_K": 1.0}}, "hole_capture": {"reaction": "Lu_Hf–Mg_Hf(-1) + h⁺ → Lu_Hf–Mg_Hf(0)", "centre": "attractive", "energy_released_eV": {"HSE06": 1.05, "DD-r²SCAN": 1.43, "HISS": 1.52, "r²SCAN": 0.36}, "barrier_rests_on_an_extended_curve_in": "HSE06, DD-r²SCAN, HISS and r²SCAN", "barrier_on_the_curves_eV": {"HSE06": 0.02, "DD-r²SCAN": 0.0, "HISS": 0.0, "r²SCAN": 0.08}, "Marcus's_barrier_eV": {"HSE06": 0.03, "DD-r²SCAN": 0.0, "HISS": 0.0, "r²SCAN": 0.1}, "absorbed_light_that_frees_the_carrier_eV": {"HSE06": 2.62, "DD-r²SCAN": 3.07, "HISS": 3.24, "r²SCAN": 1.52}, "doubts_on_the_cross_section": "A value over 1.4e-14 cm² passes what s-wave scattering allows at 300 K, so it only shows that the capture is very fast.", "direct_multiphonon_cross_section_at_300_K_cm²": {"HSE06": 7.2e-13, "DD-r²SCAN": 1.2e-12, "HISS": 8.2e-13, "r²SCAN": 8.4e-14}, "its_range_among_the_hybrids_in_decades": 0.2, "in_HSE06": {"coupling_eV_per_u½Å": 0.038, "coupling_taken_at": "Lu_Hf–Mg_Hf(0)", "Sommerfeld_factor_at_300_K": 15.0, "coefficient_at_300_K_cm³_per_s": 4.8e-06, "cross_section_cm²": {"150 K": 1.5e-12, "450 K": 4.6e-13}, "its_activation_energy_near_300_K_eV": -0.03}}, "agreement_between_methods": {"the_level_lies": {"in the gap's lower half": "HSE06, DD-r²SCAN, HISS and r²SCAN"}, "the_lower_barrier_on_the_curves_is": {"the hole's": "HSE06, DD-r²SCAN, HISS and r²SCAN"}, "the_electron's_capture_is": {"inverted": "HSE06, DD-r²SCAN, HISS and r²SCAN"}, "the_hole's_capture_is": {"not inverted": "HSE06, HISS and r²SCAN", "inverted": "DD-r²SCAN"}, "range_of_λ_among_the_hybrids_as_percent_of_its_mean": 12}, "atoms_in_HSE06": {"orbital_that_takes_the_carrier": "By Löwdin's projections at x = 0.5 and one k-point, which can make like atoms differ, it has 39% on O1 (mostly p), 33% on O2 (mostly p) and 8% on O6 (mostly p), and 2% on the half of the atoms that is furthest from the defect.", "bonds_and_near_distances_that_change_most_Å_from_0_to_-1": ["Hf1–O1 2.837 → 2.504", "O2–Mg1 2.467 → 2.244", "Hf2–O2 2.289 → 2.138", "O1–Mg1 2.245 → 2.095", "O2–O1 1.311 → 1.454", "Hf1–O2 2.248 → 2.107"], "columns": "atom | place at x = 0, in Å from the defect's middle | move to x = 1, in Å | moments at x = 0 and 1, in μB | Bader charges likewise", "nearest_atoms": ["O1 | -0.26 0.23 0.58 | -0.10 -0.01 0.15 | 0.43 0.00 | -0.43 -0.76", "Mg1 | -1.40 -1.65 0.13 | 0.08 0.08 0.08 | 0.01 0.00 | 1.77 1.77", "Lu1 | 1.75 1.25 -0.20 | -0.12 -0.04 0.07 | 0.01 0.00 | 2.22 2.24", "O2 | -0.22 -0.27 1.80 | -0.14 -0.29 0.17 | 0.41 0.00 | -0.48 -0.80", "O3 | -1.98 -2.90 -1.27 | 0.03 0.04 0.02 | 0.00 0.00 | -1.45 -1.44", "O4 | 0.47 -2.39 0.52 | 0.06 -0.03 -0.04 | 0.01 0.00 | -1.41 -1.41", "O5 | -2.38 -2.94 1.40 | 0.00 0.01 0.01 | 0.00 0.00 | -1.45 -1.44", "O6 | 0.43 2.79 0.51 | 0.03 0.10 -0.03 | 0.04 0.00 | -1.34 -1.36", "O7 | 3.27 2.41 -1.27 | -0.04 -0.03 0.03 | 0.00 0.00 | -1.41 -1.42", "O8 | 2.39 -0.30 1.22 | -0.01 -0.01 0.03 | 0.00 0.00 | -1.40 -1.40", "O9 | 0.81 1.84 -2.11 | -0.01 -0.02 0.01 | 0.00 0.00 | -1.38 -1.38", "O10 | -2.21 -0.28 -1.42 | -0.04 0.03 -0.04 | 0.01 0.00 | -1.44 -1.44", "O11 | 2.81 2.32 1.44 | -0.02 -0.01 0.00 | 0.00 0.00 | -1.41 -1.41", "O12 | 2.77 -0.34 -1.47 | -0.02 -0.01 0.03 | 0.00 0.00 | -1.41 -1.41", "Hf1 | -1.83 0.90 2.85 | 0.11 -0.04 -0.11 | 0.00 0.00 | 2.76 2.77"]}, "curves_in_HSE06": {"columns": "x | Q in u½Å | the cell's energy in eV above its own minimum, of Lu_Hf–Mg_Hf(0) | of Lu_Hf–Mg_Hf(-1). Brackets mark a point that the curve leaves out, as one charge's electrons are changing their state there or before it, and a dash one that wasn't obtained.", "points": ["-1.48 | -5.88 | 2.569 | (6.681)", "-1.06 | -4.22 | 1.382 | 4.936", "-0.69 | -2.74 | 0.595 | 3.472", "-0.34 | -1.35 | 0.147 | 2.263", "0.00 | 0.00 | 0.000 | 1.289", "0.25 | 1.00 | 0.076 | 0.732", "0.50 | 1.99 | 0.293 | 0.327", "0.75 | 2.99 | 0.604 | 0.082", "1.00 | 3.98 | (0.868) | 0.000", "1.33 | 5.28 | (1.049) | 0.140", "1.68 | 6.68 | – | 0.599", "2.03 | 8.10 | – | 1.401", "2.41 | 9.59 | – | 2.602"]}, "host_crystal": {"primitive_cell_Å": ["5.1136 0.0000 -0.0068", "0.0000 5.1816 0.0000", "-0.8647 0.0000 5.2237"], "supercell_matrix": [[-1, 2, -1], [1, 2, 1], [2, -1, -1]], "nearest_image_Å": 12.4, "means_over_directions_in_r²SCAN": {"optical_permittivity": 4.55, "static_permittivity": 17.6, "mean_longitudinal_optical_phonon_meV": 83}, "masses_of_one_band_and_valley_in_HSE06": {"electron": {"density_of_states": 1.6, "harmonic_mean": 1.3}, "hole": {"density_of_states": 3.1, "harmonic_mean": 2.7}}}, "notes_on_the_results": {"notes_with_values_in_HSE06_unless_they_name_another_method": ["The search for starts, in HSE06 or r²SCAN, met a state a little under its own lowest Lu_Hf–Mg_Hf(0), at this charge or another, in which the host had rearranged further or another defect had formed. That state wasn't taken as a start.", "In HISS the carrier changes its orbital on the defect between the minima. The curves keep to one orbital, so barriers beyond that change are less sure."]}, "run_times": ["HSE06 relaxation and search for lower electronic states in our DFT code, 3 runs (144 atoms): 33 to 40 s each on one H100.", "HSE06 in our DFT code: both charges' relaxations, the points of both curves, and the searches for lower electronic states (144 atoms): 239 s on one H100.", "HSE06 relaxation of the perfect supercell, and band edges in the primitive cell, in our DFT code (144 atoms): 19 s on one H200.", "HSE06 electron–phonon couplings with the band edges in our DFT code (144 atoms): 177 s on one H100.", "DD-r²SCAN in our DFT code: both charges' relaxations, the points of both curves, and the searches for lower electronic states (144 atoms): 297 s on one H100.", "DD-r²SCAN relaxation of the perfect supercell, and band edges in the primitive cell, in our DFT code (144 atoms): 17 s on one H200.", "HISS in our DFT code: both charges' relaxations, the points of both curves, and the searches for lower electronic states (144 atoms): 347 s on one H100.", "HISS relaxation of the perfect supercell, and band edges in the primitive cell, in our DFT code (144 atoms): 49 s on one H200.", "r²SCAN in our DFT code: both charges' relaxations, the points of both curves, and the searches for lower electronic states (144 atoms): 1,284 s on 32 vCPUs (Intel Xeon 6975P-C).", "r²SCAN relaxation of the perfect supercell, and band edges in the primitive cell, in our DFT code (144 atoms): 20 s on 32 vCPUs (AMD EPYC)."]}